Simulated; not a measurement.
{"series": "Splitting the dimer of MH2(OEt), in the gas", "what_changes": "the central atom, M", "about": "These values are gathered from the members' own records, and the series may have further members that aren't given here. A pair of members is compared in the methods that have both. The methods disagree on it if two put it in opposite orders, each by more than any stated margin, and it's otherwise too close to tell if one is within that margin. Signs are counted likewise. A percentage is null where the mean size is within the margin. Agreement between methods doesn't show that they're right.", "quantities": [{"quantity": "the reaction's enthalpy at 298 K, in kJ/mol", "methods_and_checks": ["Single points, in Gaussian bases, on PBE0-D3(BJ) structures, with shared vibrational and spin–orbit terms. CCSD(T) is in a triple-zeta basis, with MP2's correction to quadruple zeta. A member may never have been made. The check that follows covers only the members that are marked as within it. On 20 measured enthalpies of splitting dimers (halides of Li, Na, K, Al, Ga, In, Sn and Fe, and Al2Me6), ωB97M-V is off by a mean of 5 kJ/mol (3.1%), and passes the marks that were set beforehand."], "members": [{"member": "BH2(OEt)", "note": "The dimer is bridged by 2 OEt.", "ωB97M-V": 49.7, "PBE0-D3(BJ)": 54.6, "r²SCAN-D4": 50.6, "ωB97M(2)": 48.5, "CCSD(T)": 50.4}, {"member": "AlH2(OEt)", "note": "The dimer is bridged by 2 OEt.", "ωB97M-V": 247.3, "PBE0-D3(BJ)": 247.7, "r²SCAN-D4": 252.0, "ωB97M(2)": 244.7, "CCSD(T)": 251.3}, {"member": "GaH2(OEt)", "note": "The dimer is bridged by 2 OEt.", "ωB97M-V": 191.9, "PBE0-D3(BJ)": 186.4, "r²SCAN-D4": 193.3, "ωB97M(2)": 193.5, "CCSD(T)": 198.0}, {"member": "InH2(OEt)", "note": "The dimer is bridged by 2 OEt.", "ωB97M-V": 212.6, "PBE0-D3(BJ)": 201.1, "r²SCAN-D4": 209.2, "ωB97M(2)": 214.0, "CCSD(T)": 215.4}], "agreement": {"margin": 4.0, "all methods": {"on_each_member's_sign": {"agree": 4, "disagree": 0}, "on_each_pair's_order": {"agree": 6, "disagree": 0}}, "PBE0-D3(BJ) against ωB97M-V": {"on_each_member's_sign": {"agree": 4, "disagree": 0}, "on_each_pair's_order": {"agree": 6, "disagree": 0}, "mean_difference": -2.93, "mean_absolute_difference_as_percent_of_the_mean_size": 3.2, "mean_absolute_difference_in_changes_between_members_as_percent_of_their_mean_size": 9.0}, "r²SCAN-D4 against ωB97M-V": {"on_each_member's_sign": {"agree": 4, "disagree": 0}, "on_each_pair's_order": {"agree": 6, "disagree": 0}, "mean_difference": 0.9, "mean_absolute_difference_as_percent_of_the_mean_size": 1.5, "mean_absolute_difference_in_changes_between_members_as_percent_of_their_mean_size": 4.0}, "ωB97M(2) against ωB97M-V": {"on_each_member's_sign": {"agree": 4, "disagree": 0}, "on_each_pair's_order": {"agree": 6, "disagree": 0}, "mean_difference": -0.2, "mean_absolute_difference_as_percent_of_the_mean_size": 1.0, "mean_absolute_difference_in_changes_between_members_as_percent_of_their_mean_size": 2.5}, "CCSD(T) against ωB97M-V": {"on_each_member's_sign": {"agree": 4, "disagree": 0}, "on_each_pair's_order": {"agree": 6, "disagree": 0}, "mean_difference": 3.4, "mean_absolute_difference_as_percent_of_the_mean_size": 1.9, "mean_absolute_difference_in_changes_between_members_as_percent_of_their_mean_size": 2.8}}}]}